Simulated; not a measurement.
{"property": "capture of carriers at a defect's level", "host": "monoclinic ZrO₂", "formula": "ZrO2", "space_group": "P2_1/c", "defect": "Ir on a site of Zr", "symbol": "Ir_Zr", "level": "(-4/-5)", "series": ["Capture at the levels of Ir_Zr in monoclinic ZrO₂", "Capture at the (-4/-5) level of Ir_Zr in monoclinic ZrO₂, alone and with a neighbouring defect", "Capture at the (-4/-5) level of defects on a site of Zr in monoclinic ZrO₂", "Capture at the (-4/-5) level of Ir on a cation's site, in several hosts"], "method": "Every value is calculated by DFT, and not measured, in our plane-wave PAW DFT code. Each is under its method's name: the screened hybrid HSE06; DD-r²SCAN, which is r²SCAN with a share of 1/ε∞ = 0.206 of unscreened exact exchange; the middle-range hybrid HISS; or plain r²SCAN, whose gap is too narrow. The cell has 144 sites, on r²SCAN's lattice, with one mean-value k-point and smooth cutoffs centred on 510 eV (HSE06 and HISS) and 570 eV (DD-r²SCAN and r²SCAN). Each charge's start came from a search of many sites, shapes and spins in r²SCAN and HSE06. HSE06 relaxed those starts. To find two states that a downhill path joins, one charge's structure is then given the other charge and relaxed. Each method relaxed both states at those spins, and followed each along the line through the minima, with closed shells kept unpolarised. Lower electronic states were searched for at both minima's structures, and not at the other points. The points take a looser SCF tolerance than the default, which moved a test's energy by under 0.2 meV. Where the carrier leaves its orbital on the defect, the difference of the two curves is extended as a straight line. Levels have Kumagai and Oba's correction (Phys. Rev. B 89, 195205), and count from that method's own band edges. The ions beyond the cell are added, as a second vibration that a point charge displaces, to the relaxation energies, Huang–Rhys factors, light, barriers and cross-sections. Cross-sections follow Alkauskas, Yan and Van de Walle (Phys. Rev. B 90, 075202), on each method's anharmonic curves. All take HSE06's electron–phonon coupling with the bands within 26 meV of the edge, uncorrected for the cell's charge, and a point charge's Sommerfeld factor at HSE06's harmonic mean mass. That analysis is by our own code. There is no spin–orbit coupling, dispersion term, vibrational entropy or narrowing of the gap by vibrations.", "lab_check": {"result": "This kind missed most of the marks that were set before it was compared with measurements. Only its levels passed. The figures are HSE06's, mostly for Si, Ge and GaN, and no gate oxide or silicon nitride was checked.", "levels": "Passed in HSE06 and DD-r²SCAN, and missed in the other two. 55 of 57 were found, and missed by 0.13 eV on average (10% of the gap), and by up to 0.67. DD-r²SCAN's missed by 0.13, HISS's by 0.18 and r²SCAN's by 0.28. Differences within a host missed by 0.14 eV, which is 90% of their mean size, though those over 0.2 eV had the right sign in 93% of pairs. The only three in oxides (Ga₂O₃ and ZnO) were all about 0.4 eV too shallow (34 to 71% of their depth). HSE06's gaps of GaN and AlN are 8% too narrow, and the other hybrids' 5 to 16% too wide. Oxides' gaps may be further off.", "relaxation_energies": "Missed. 20 were too large by 0.17 eV on average (53% of the measured mean), as an offset and not a factor, and the other hybrids' were larger still. In GaN about 0.07 eV of that comes from how the measured ones are defined. Changes within a host were good to 28%, and those over 0.1 eV had the right sign in 96% of pairs. Ten phonon energies were 37% too low, largely as they leave out the ions beyond the cell.", "light": "Missed. All 16 energies were too low, by 0.45 eV on average (17%; DD-r²SCAN's missed by 12% and HISS's by 11%) and by up to 1.3 in ZnO, though changes over 0.2 eV within a host all had the right sign. Ten widths in GaN were within 11% on average, but their order was unreliable.", "cross_sections": "Missed badly. 30 of 44 got a value. The 16 that release under three times their relaxation energy were off by a median factor of 10, and by up to 10⁵. The other 14 were off by a median factor of about 6,000, and by up to 10¹⁰ or more, nearly all too low, as were all 7 at attractive centres.", "barriers": "Missed. The cross-sections' own had a value for only 11, which missed by 0.02 eV on average, or as much as their size. Of the 16 classical barriers on the curves, 8 were under 0.1 eV, and the rest were 0.12 to 2.3 eV. So a high barrier or a small cross-section here doesn't show that the real capture is slow."}, "known_error": "A random sample, of 69 levels of 25 defects, was repeated in HSE06 in a cell about twice as large, at one k-point. In gaps over 2 eV the levels moved by 0.3% of the gap on average, the relaxation energies by 1.5% of their mean and the barriers by 5% of theirs. In narrower gaps those were 1.3%, 7% and 27%, the last mostly in a few cases. Cross-sections typically moved under twofold, but at worst by over 10⁵ (in Ge). By the later, fuller set of those repeats, about one in nine distances between the minima, and one in seven Huang–Rhys factors, moved by 10% or more. Searching 26 crossings in all coordinates changed their barriers by about 20% of their mean, and lowered 5 by over 0.1 eV. In a small cell, VASP's HSE06 repeated 172 sums of the two relaxation energies to 0.3% of their mean in the wider gaps, and to 0.5% in the narrower. In one more it ended in another electronic state, and was 55% higher. A barrier that rests on an extended curve is rough. Searching 47 defects again, with three times the random moves, found a state that was over 0.1 eV lower at 5 of their 154 stable charges (3%), all in oxides.", "definitions": "Q is the mass-weighted distance along the straight line from the higher charge's minimum (x = 0) to the lower's (x = 1). A charge's relaxation energy is its energy at the other's structure above its own minimum. Its phonon energy is from the cell's curvature along Q about that minimum, and its Huang–Rhys factor counts the phonons in its relaxation. A barrier on the curves is the least classical energy at which the two states meet, with the carrier at its band's edge. Tunnelling or a crossing off the line can make a real activation energy far lower, and a repulsive centre's field adds to it. Marcus's is (released − λ)²/4λ, for the mean relaxation energy λ, where the two are within twofold. A capture is inverted if it releases more than the final charge's relaxation energy. Light's energies are vertical ones, between the level and that band's edge. They're given where they lie in the gap and both charges keep the carrier on the defect, and don't show that it glows. A width is at half height, for a Gaussian. It takes one vibration along the line for all those in the cell, and so is narrower than they would give wherever soft and stiff ones both take part. A cross-section is for direct capture by many phonons alone, into one final structure, and is the coefficient over √(3kT/m), with the density-of-states mass. It leaves out capture through excited or hydrogen-like states, other vibrations, Auger capture and light, so a real one can be far larger. The carrier is taken to be in its band, though many oxides trap holes by themselves. A host's atom between the sites, with an empty site beside it, has sometimes just swung aside by about 1 Å, with its bonds whole. A small v is a vacancy.", "notes_with_values_in_HSE06_unless_they_name_another_method": ["In this host HSE06 traps a hole with no defect, about 0.18 eV from its band's edge. So a defect binds one only by as much as its level is deeper than that.", "Some of these results are doubtful; see the notes after them."], "band_gap_eV": {"HSE06": 5.29, "DD-r²SCAN": 6.01, "HISS": 6.14, "r²SCAN": 4.15}, "level_above_valence_band_eV": {"HSE06": 4.37, "DD-r²SCAN": 4.83, "HISS": 5.22, "r²SCAN": 3.55}, "distance_between_the_minima_u½Å": {"HSE06": 3.49, "DD-r²SCAN": 3.44, "HISS": 3.31, "r²SCAN": 3.44}, "longest_move_of_an_atom_Å": {"HSE06": 0.17, "DD-r²SCAN": 0.16, "HISS": 0.16, "r²SCAN": 0.17}, "part_of_each_relaxation_energy_from_ions_beyond_the_cell_eV": 0.27, "states": [{"charge": -4, "net_spin_μB": 1, "structure_in_HSE06": "One Ir lies between the sites, with 3 O at 1.89 to 2.26 Å and 2 Zr at 2.59 to 2.64 Å. A 7-fold site of Zr is empty, 1.36 Å from the Ir.", "relaxation_energy_eV": {"HSE06": 1.04, "DD-r²SCAN": 1.07, "HISS": 1.1, "r²SCAN": 0.97}, "phonon_energy_meV": {"HSE06": 24, "DD-r²SCAN": 24, "HISS": 25, "r²SCAN": 23}, "Huang_Rhys_factor": {"HSE06": 36.0, "DD-r²SCAN": 36.0, "HISS": 36.0, "r²SCAN": 34.0}}, {"charge": -5, "net_spin_μB": 0, "structure_in_HSE06": "One Ir lies between the sites, with 2 O at 1.93 to 2.03 Å and 3 Zr at 2.45 to 2.80 Å. A 7-fold site of Zr is empty, 1.42 Å from the Ir. Of the host's other atoms, these have drawn together: Zr–O from 3.77 to 2.84 Å.", "relaxation_energy_eV": {"HSE06": 1.01, "DD-r²SCAN": 1.03, "HISS": 1.04, "r²SCAN": 0.94}, "phonon_energy_meV": {"HSE06": 23, "DD-r²SCAN": 24, "HISS": 25, "r²SCAN": 22}, "Huang_Rhys_factor": {"HSE06": 35.0, "DD-r²SCAN": 35.0, "HISS": 34.0, "r²SCAN": 33.0}}], "electron_capture": {"reaction": "Ir_Zr(-4) + e⁻ → Ir_Zr(-5)", "centre": "repulsive", "energy_released_eV": {"HSE06": 0.92, "DD-r²SCAN": 1.18, "HISS": 0.92, "r²SCAN": 0.61}, "barrier_on_the_curves_eV": {"HSE06": 0.0, "DD-r²SCAN": 0.01, "HISS": 0.0, "r²SCAN": 0.03}, "Marcus's_barrier_eV": {"HSE06": 0.0, "DD-r²SCAN": 0.0, "HISS": 0.01, "r²SCAN": 0.03}, "emitted_light_eV": {"DD-r²SCAN": 0.15}, "absorbed_light_that_frees_the_carrier_eV": {"HSE06": 1.96, "DD-r²SCAN": 2.25, "HISS": 2.02, "r²SCAN": 1.57}, "doubts_on_the_cross_section": "The coupling along the line is very weak, as it is where symmetry forbids it, so other vibrations, or a band just past the edge, may carry the capture. A point charge overstates the repulsion of so heavy or weakly screened a carrier.", "direct_multiphonon_cross_section_at_300_K_cm²": {"HSE06": 6.4e-23, "DD-r²SCAN": 6.1e-23, "HISS": 5.2e-23, "r²SCAN": 2e-23}, "its_range_among_the_hybrids_in_decades": 0.1, "in_HSE06": {"coupling_eV_per_u½Å": 0.0019, "coupling_taken_at": "Ir_Zr(-5)", "Sommerfeld_factor_at_300_K": 4.2e-07, "coefficient_at_300_K_cm³_per_s": 4.3e-16, "cross_section_cm²": {"150 K": "under 1e-24", "450 K": 4.4e-22}, "its_activation_energy_near_300_K_eV": 0.13}}, "hole_capture": {"reaction": "Ir_Zr(-5) + h⁺ → Ir_Zr(-4)", "centre": "attractive", "energy_released_eV": {"HSE06": 4.37, "DD-r²SCAN": 4.83, "HISS": 5.22, "r²SCAN": 3.55}, "barrier_rests_on_an_extended_curve_in": "HSE06, DD-r²SCAN, HISS and r²SCAN", "barrier_on_the_curves_eV": {"HSE06": "over 2.5", "DD-r²SCAN": "over 2.5", "HISS": "over 2.5"}, "Marcus's_barrier_eV": {"HSE06": "over 2.5", "DD-r²SCAN": "over 2.5", "HISS": "over 2.5", "r²SCAN": 1.77}, "emitted_light_eV": {"HSE06": 3.33, "DD-r²SCAN": 3.76, "HISS": 4.12, "r²SCAN": 2.58}, "its_width_at_0_K_eV": {"HSE06": 0.47, "DD-r²SCAN": 0.48, "HISS": 0.49, "r²SCAN": 0.46}, "absorbed_light_that_frees_the_carrier_eV": {"DD-r²SCAN": 5.86}, "doubts_on_the_cross_section": "In HSE06 the capture releases over three times its relaxation energy, where one vibration gives far too little, and other routes usually take over. An attractive centre often captures much faster through its hydrogen-like states.", "direct_multiphonon_cross_section_at_300_K_cm²": {"HSE06": "under 1e-24", "DD-r²SCAN": "under 1e-24", "HISS": "under 1e-24", "r²SCAN": "under 1e-24"}, "in_HSE06": {"coupling_eV_per_u½Å": 0.0031, "coupling_taken_at": "Ir_Zr(-4)", "Sommerfeld_factor_at_300_K": 65.0}}, "agreement_between_methods": {"the_level_lies": {"in the gap's upper half": "HSE06, DD-r²SCAN, HISS and r²SCAN"}, "the_lower_barrier_on_the_curves_is": {"the electron's": "HSE06, DD-r²SCAN, HISS and r²SCAN"}, "the_electron's_capture_is": {"not inverted": "HSE06, HISS and r²SCAN", "inverted": "DD-r²SCAN"}, "the_hole's_capture_is": {"inverted": "HSE06, DD-r²SCAN, HISS and r²SCAN"}, "range_of_λ_among_the_hybrids_as_percent_of_its_mean": 4}, "atoms_in_HSE06": {"orbital_that_takes_the_carrier": "By Löwdin's projections at x = 0.5 and one k-point, which can make like atoms differ, it has 71% on Ir1 (mostly d) and 6% on O3 (mostly p), and 1% on the half of the atoms that is furthest from the defect.", "bonds_and_near_distances_that_change_most_Å_from_-4_to_-5": ["O3–Ir1 2.265 → 2.524", "Zr1–O8 2.343 → 2.546", "Zr3–O9 2.210 → 2.352", "Zr1–Ir1 2.592 → 2.453", "Zr4–O2 2.978 → 2.844", "Zr3–Ir1 2.907 → 2.797"], "columns": "atom | place at x = 0, in Å from the defect's middle | move to x = 1, in Å | moments at x = 0 and 1, in μB | Bader charges likewise", "nearest_atoms": ["Ir1 | -0.40 -0.44 -0.34 | 0.06 -0.07 -0.09 | 0.75 0.00 | 0.18 -0.17", "O1 | -0.88 -1.11 1.36 | 0.04 0.13 0.01 | 0.06 0.00 | -1.22 -1.22", "O2 | 0.00 0.18 -2.21 | 0.05 -0.04 -0.10 | 0.02 0.00 | -1.24 -1.25", "O3 | -1.36 1.59 -0.07 | -0.05 0.14 0.07 | 0.07 0.00 | -1.24 -1.25", "O4 | 1.17 2.05 1.89 | -0.01 0.01 0.01 | 0.00 0.00 | -1.32 -1.33", "O5 | 1.67 2.16 -0.96 | -0.02 0.00 0.01 | 0.00 0.00 | -1.32 -1.33", "O6 | 1.65 -0.75 2.16 | 0.02 0.00 0.01 | 0.00 0.00 | -1.35 -1.35", "Zr1 | -2.00 0.89 -1.89 | 0.09 -0.06 0.13 | -0.01 0.00 | 2.58 2.49", "O7 | 2.35 -0.85 -0.86 | -0.03 0.00 0.03 | 0.00 0.00 | -1.34 -1.34", "Zr2 | 0.84 -1.69 -2.30 | -0.01 -0.06 -0.02 | 0.02 0.00 | 2.54 2.50", "Zr3 | -2.48 -2.14 0.77 | 0.12 0.07 -0.05 | 0.02 0.00 | 2.64 2.58", "O8 | -3.24 1.94 -3.57 | -0.03 0.03 -0.01 | 0.00 0.00 | -1.40 -1.40", "Zr4 | 1.24 0.42 -4.91 | -0.01 -0.02 0.02 | 0.00 0.00 | 2.71 2.71", "O9 | -4.10 -3.29 1.73 | 0.00 0.01 0.00 | 0.00 0.00 | -1.40 -1.41"]}, "curves_in_HSE06": {"columns": "x | Q in u½Å | the cell's energy in eV above its own minimum, of Ir_Zr(-4) | of Ir_Zr(-5). Brackets mark a point that the curve leaves out, as one charge's electrons are changing their state there or before it, and a dash one that wasn't obtained.", "points": ["-1.64 | -5.74 | 2.627 | –", "-1.24 | -4.34 | 1.422 | (3.298)", "-0.84 | -2.92 | 0.616 | 2.334", "-0.42 | -1.46 | 0.148 | 1.443", "0.00 | 0.00 | 0.000 | 0.738", "0.25 | 0.87 | 0.050 | 0.422", "0.50 | 1.75 | 0.199 | 0.190", "0.75 | 2.62 | 0.441 | 0.048", "1.00 | 3.49 | 0.775 | 0.000", "1.43 | 4.98 | (1.515) | 0.146", "1.86 | 6.50 | – | 0.607", "2.30 | 8.03 | – | 1.405", "2.75 | 9.62 | – | 2.604"]}, "host_crystal": {"primitive_cell_Å": ["5.1534 0.0000 -0.0098", "0.0000 5.2249 0.0000", "-0.8617 0.0000 5.2606"], "supercell_matrix": [[-1, -2, -1], [1, -2, 1], [-2, 1, 1]], "nearest_image_Å": 12.5, "means_over_directions_in_r²SCAN": {"optical_permittivity": 4.86, "static_permittivity": 20.1, "mean_longitudinal_optical_phonon_meV": 87}, "masses_of_one_band_and_valley_in_HSE06": {"electron": {"density_of_states": 3.1, "harmonic_mean": 1.4}, "hole": {"density_of_states": 3.3, "harmonic_mean": 2.6}}}, "notes_on_the_results": {"notes_with_values_in_HSE06_unless_they_name_another_method": ["In Ir_Zr(-4), Ir has left its site.", "Ir_Zr(-4) is never the lowest charge (a negative U), by at least 0.71 eV: -3 and -5 are equal at 5.08 eV from the valence band's edge.", "In Ir_Zr(-5), Ir has left its site."]}, "run_times": ["HSE06 relaxation and search for lower electronic states in our DFT code, 3 runs (144 atoms): 27 to 44 s each on one H100.", "HSE06 in our DFT code: both charges' relaxations, the points of both curves, and the searches for lower electronic states (144 atoms): 189 s on one H100.", "HSE06 relaxation of the perfect supercell, and band edges in the primitive cell, in our DFT code (144 atoms): 16 s on one H200.", "HSE06 electron–phonon couplings with the band edges in our DFT code (144 atoms): 143 s on one H100.", "DD-r²SCAN in our DFT code: both charges' relaxations, the points of both curves, and the searches for lower electronic states (144 atoms): 249 s on one H100.", "DD-r²SCAN relaxation of the perfect supercell, and band edges in the primitive cell, in our DFT code (144 atoms): 15 s on one H200.", "HISS in our DFT code: both charges' relaxations, the points of both curves, and the searches for lower electronic states (144 atoms): 253 s on one H100.", "HISS relaxation of the perfect supercell, and band edges in the primitive cell, in our DFT code (144 atoms): 33 s on one H200.", "r²SCAN in our DFT code: both charges' relaxations, the points of both curves, and the searches for lower electronic states (144 atoms): 947 s on 32 vCPUs (AMD EPYC 9755).", "r²SCAN relaxation of the perfect supercell, and band edges in the primitive cell, in our DFT code (144 atoms): 18 s on 32 vCPUs (Intel Xeon)."]}